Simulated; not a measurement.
{"formula": "Fe2Ni9Ag", "space_group": "P4/mmm", "property": "orbital make-up of the electronic states", "method": {"name": "r²SCAN, with Löwdin's projections of the states", "program": "our DFT code", "known_error": "In our tests on 61 crystals, our DFT code and VASP agreed within 0.05 eV on a centre and 1 point on a share nine times in ten, but another choice of orbitals often changes a share by 10 to 60% of itself, and typically moves a centre by 0.1 eV, or by 0.3 for an early metal's d and 0.7 for a metal's p."}, "notes": ["Our DFT code projects the states on free atoms' orbitals, made orthogonal by Löwdin's method, and our own script averages over energy, so counts and shares are approximate.", "A shell's centre is the mean energy of the middle 80% of its filled states, over all its element's atoms, and its marks are the means around their 10% and 90% points. Its count includes its share of the bonds, so a formally empty shell has one too.", "Energies are from the Fermi level, and states are counted down to −12 eV. A shell may have gaps between its marks, so its centre is a mean and needn't be a level. Weight in a distant band can pull a mark far out, and the centre too.", "Densities of states are of both spins, and are converged to about 5%, except beside narrow peaks and in dips. Those at the Fermi level are averaged over about 0.1 eV, so beside a steep edge they take in its tail.", "The rest of the states lies in shells that aren't named, such as most elements' outer s, or in no orbital, as between the atoms. Most metals' empty p shells aren't projected on, so their neighbours' counts and shares take in part of that weight.", "The remaining notes are on the crystal's structure and ground state.", "r²SCAN puts the magnetic metals Cr, Fe and Co too low in energy beside many of their compounds, so one that has been made can seem unstable, most of all where that element is among its competing phases.", "r²SCAN can give a metal moments that are too large, or that the real one lacks, and can choose the wrong order."], "values": {"filled_shells": {"Fe 3d": {"electrons_per_atom": 6.6, "centre_eV": -3.64, "lower_mark_eV": -5.4, "upper_mark_eV": -1.3}, "Ni 3d": {"electrons_per_atom": 8.8, "centre_eV": -2.22, "lower_mark_eV": -4.2, "upper_mark_eV": -0.8}, "Ag 4d": {"electrons_per_atom": 9.8, "centre_eV": -5.48, "lower_mark_eV": -6.4, "upper_mark_eV": -2.8}}, "states_at_the_fermi_level_per_eV_per_atom": 0.64, "mean_states_per_eV_per_atom_in_ranges_from_the_fermi_level": {"−1.5 to 0 eV": 1.6, "−0.3 to 0 eV": 0.64, "0 to 0.3 eV": 0.78, "0 to 1.5 eV": 0.81}, "shares_at_the_fermi_level_percent": {"Ni 3d": 74, "Fe 3d": 7, "Ag 4d": 2, "the rest": 17}, "states_at_the_fermi_level_per_eV_per_atom_of_its_element": {"Fe 3d": 0.28, "Ni 3d": 0.63, "Ag 4d": 0.17}}, "structure": {"cell": {"a": 3.56, "c": 10.67}, "sites": [["Fe", "2g", 0, 0, 0.3358], ["Ni", "1c", 0.5, 0.5, 0], ["Ni", "2e", 0, 0.5, 0.5], ["Ni", "2h", 0.5, 0.5, 0.3389], ["Ni", "4i", 0, 0.5, 0.1789], ["Ag", "1a", 0, 0, 0]], "relaxed_in": "r²SCAN", "starting_structure": "a guess, made by putting other elements into a known structure and scaling its cell"}, "ground_state": {"method": "r²SCAN", "program": "our DFT code", "energy_above_hull_meV_per_atom": 88, "magnetic_order": "ferromagnetic"}, "notes_on_the_results": {"notes": ["Within 1.5 eV of the Fermi level the density of states, per eV and atom and averaged over about 0.1 eV, is highest (3.24) at −1.30 eV. Within 1.5 eV of the Fermi level it is lowest (0.46) at +0.50 eV."]}, "run_times": {"this_property": ["Our DFT code, r²SCAN single point with density of states (12 atoms, 400 k-points, 1,944-point k-mesh for the density of states, spin-polarised): 1.9 min on 16 vCPUs (Intel Xeon)."]}}